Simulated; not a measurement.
{"formula": "YSc3Ni4", "space_group": "R-3m", "property": "plasma frequency and Fermi velocity", "method": {"name": "r²SCAN", "program": "The DFT code and BoltzTraP2 26.3.1", "known_error": "In our tests on 28 metals, its plasma frequencies missed the measured ones by 13% in the median and were mostly too high, most of all in the magnets Fe and FeSn, at 1.7 and 2.6 times the measured."}, "notes": ["BoltzTraP2 interpolated the bands from 438 irreducible k-points. The sums over the Fermi surface are at 300 K, without spin–orbit coupling. The plasma frequency is Drude's, unscreened. All electrons are taken to have one mean free path λ, which isn't calculated. Correlations that make electrons heavier are left out."], "values": {"plasma_frequency_eV": 4.65, "rms_fermi_velocity_1e5_m_per_s": 4.52, "resistivity_times_mean_free_path_1e-16_ohm_m2": 11.0, "lowest_plasma_frequency_eV": 4.42, "highest_plasma_frequency_eV": 4.76, "resistivity_times_mean_free_path_along_best_axis_1e-16_ohm_m2": 10.6, "resistivity_times_mean_free_path_along_worst_axis_1e-16_ohm_m2": 11.8}, "structure": {"cell": {"a": 4.479, "c": 22.879}, "sites": [["Y", "3a", 0, 0, 0], ["Sc", "3b", 0, 0, 0.5], ["Sc", "6c", 0, 0, 0.246], ["Ni", "6c", 0, 0, 0.1274], ["Ni", "6c", 0, 0, 0.3872]], "relaxed_in": "r²SCAN", "starting_structure": "a calculated one from the Alexandria database"}, "ground_state": {"method": "r²SCAN", "program": "dft", "energy_above_hull_meV_per_atom": 33, "magnetic_order": "none"}, "notes_on_the_results": {"notes": ["The plasma frequency is 4.76 eV in the ab plane and 4.42 along c, with a root mean square of 4.65. On their own k-mesh, these sums have 0.67 states per eV and atom at the Fermi level.", "The resistivity times λ is 10.6 × 10⁻¹⁶ Ω m² in the ab plane and 11.8 along c, with a harmonic mean of 11.0."]}, "run_times": {"this_property": ["r²SCAN single point with band energies, 5 runs (8 atoms, 392 k-points): from 13 s (bands at 66 k-points) to 42 s (bands at 438 k-points) on 4 vCPUs, summing to 2.0 min.", "BoltzTraP2, band interpolation and Boltzmann transport, 3 runs (8 atoms): from 3 s (4 bands, 66 irreducible k-points) to 5 s (5 bands, 438 irreducible k-points) on 4 vCPUs (AMD EPYC), summing to 13 s.", "Together these used 8.7 vCPU-minutes."]}}